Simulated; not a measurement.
{"formula": "Ca2Ag3Ge", "space_group": "Fmmm", "property": "optical response and colour of a metal", "method": {"name": "r²SCAN", "program": "dft", "known_error": "In our tests on 21 metals, its reflectance near 633 nm missed the measured one by 4 percentage points in the median, but by 19 to 28 in copper, TiN and AuAl₂, and in an earlier test by 38 in VN."}, "notes": ["The spectrum is that of independent particles, without local fields or spin–orbit coupling. The free electrons' damping isn't calculated, but taken as 0.1 eV. The transitions between bands are smeared by 0.1 eV, and their lifetimes, which would smooth peaks and dips, are left out.", "A reflectance is a flat surface's at normal incidence, and the colour is that of its mirror reflection in daylight. They and ε are means over polarisations. The film is free-standing and has that mean ε, and the sunlight is AM1.5G. The sphere is far smaller than the wavelength, and a value for a range is a mean over photon energy. The dip is the lowest clear local minimum from 390 to 750 nm, and its place is only rough.", "r²SCAN puts the filled d bands of Ag too high, so any transitions from them begin too low, in a true metal by some tenths of an eV.", "The lowest plasmon is taken as the first energy at which ε₁ rises through zero with an ε₂ under 2, or under 5 if that zero is sharp. The strongest peak of energy loss can lie far higher. Over 8 eV ε₁ often grazes zero, so the plasmon can be many eV wide, and another zero could have counted. Its energy hasn't been tested against measurement."], "values": {"unscreened_plasma_energy_of_free_electrons_eV": 3.64, "least_unscreened_plasma_energy_over_polarisations_eV": 3.46, "polarisation_of_plasmon_and_onset": "along a", "lowest_plasmon_eV": 8.6, "interband_onset_eV": null, "reflectance_percent": {"450 nm": 61, "550 nm": 57, "633 nm": 62, "650 nm": 63}, "permittivity_at_633_nm": {"ε1": -8.2, "ε2": 11}, "dip_in_reflectance": {"wavelength_nm": 520, "reflectance_percent": 55}, "interband_ε2": {"0.5 eV": 54, "0.75 eV": 40, "1 eV": 36, "1.25 eV": 33, "1.5 eV": 20, "2 eV": 11, "3 eV": 5.7, "5 eV": 4.2}, "plasmonic_quality_−ε1/ε2_at_633_nm": 0.71, "colour_CIELAB": {"L*": 81, "a*": 5, "b*": -1, "C*": 5}, "sunlight_absorbed_by_an_opaque_piece_percent": 37, "daylight_through_a_10_nm_film_percent": 38, "width_of_hyperbolic_range_eV": 0.0, "absorption_of_a_small_sphere_in_water_um2_per_um3": {"400 to 700 nm": 27, "700 to 1350 nm": 6.4}, "mean_interband_ε2_from_800_to_2500_nm": 35}, "structure": {"cell": {"a": 7.436, "b": 9.169, "c": 16.102}, "sites": [["Ca", "8f", 0.25, 0.25, 0.25], ["Ca", "8g", 0.2437, 0, 0], ["Ag", "8i", 0, 0, 0.171], ["Ag", "16m", 0, 0.2433, 0.4153], ["Ge", "8i", 0, 0, 0.3341]], "relaxed_in": "r²SCAN", "starting_structure": "a calculated one from the Alexandria database"}, "ground_state": {"method": "r²SCAN", "program": "dft", "energy_above_hull_meV_per_atom": 73, "magnetic_order": "none"}, "notes_on_the_results": {"notes": ["The free electrons' plasma energy is 3.64 eV (4.0 along a, 3.5 along b and 3.5 along c). The plasmon is given for light polarised along a, where the crystal conducts best. That polarisation's ε₁ first rises through zero at 1.71 eV, but with an ε₂ of 11 that is too damped to count as a plasmon. The lowest zero that is sharp, or has little loss, is the plasmon at 8.60 eV.", "Up to 8 eV, the mean ε₂ of the transitions between bands has a local peak of 5.4 at 4.5 eV. For light polarised along a, the ε₂ of the transitions between bands is already over 1 at 0.3 eV, the lowest energy that is looked at, so no onset is given. A clear window, in which it stays under 1 just above the plasmon, is looked for only where the plasmon lies under 5 eV.", "At 633 nm, by axis, ε is 1.7 + 11i along a, −14 + 13i along b and −12 + 10i along c. Depending on the polarisation, it reflects 42% along a, 73% along b and 72% along c, a contrast of 31 points.", "Between 0.5 and 5 eV, a small sphere of it in water absorbs with its most prominent peak at 3.32 eV, where its cross-section for each volume is 81 μm² per μm³ and ε is −3.3 + 3.4i for the polarisation that absorbs most. The sphere's plasmon needs ε₁ near −3.5 and a small ε₂.", "From 4.58 eV to 6.25 eV, ε₁ is negative for one polarisation and positive for another, and that is the widest of several such stretches. But to count as hyperbolic it has to be larger in size than ε₂ in both, and no such range is 0.05 eV wide. Within that stretch it comes nearest at 5.08 eV, where ε is 0.73 + 3.9i along a, −0.75 + 4.5i along b and −0.85 + 4.4i along c."]}, "run_times": {"this_property": ["r²SCAN single point with independent-particle optics (12 atoms, 240 k-points, 120-point k-mesh for the optics, 191 bands, k·p interpolation between the k-points): 3.7 min on 4 vCPUs (Intel Xeon)."]}}